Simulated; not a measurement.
{"subject": "A step of wet etching: the Si–O bond of Si(OSiH₃)₂(OCH₃)–OSiH₃, attacked in water by F⁻, with 3 further water molecules", "context": "The cluster is a free molecule that stands for one site of SiO₂, with no lattice to hold it. The etchant is met in ammonium fluoride and buffered HF. Clusters and etchants are crossed systematically, so this needn't be a workable etch, and one step's rate isn't a film's etch rate.", "cluster_smiles": "CO[Si:1](O[SiH3])(O[SiH3])[O:2][SiH3]", "etchant_smiles": "[F-:3]", "numbered_atoms": "1 is the centre, 2 leaves it, and 3 or an atom like it attacks. Protons on N, O, S and halogens are free to move, so the names are of the starting forms.", "total_charge": -1, "method": {"search": "A learned potential (OrbMol-v2), with a correction for the solvent that we fitted to DFT, searched at random for the complexes, intermediates and saddles, with protons passing directly or by way of the other molecules. It kept only paths on which the named etchant breaks the named bond, though a water may bind the centre too, and which leave the cluster's other bonds whole. So an attack by another of the molecules, on another bond or on a capping group may be faster. Most of that search ran on a quicker network that we taught to copy the potential, which then refined the lowest. All structures are closed shells, so no path by way of radicals, or of the solid's own electrons and holes, was searched.", "structures_and_vibrations": "B3LYP-D4 in PySCF, in a C-PCM continuum of water with SMD's radii (but at least 2 Å for metals), then converged the lowest candidates, followed each saddle downhill to both its ends by relaxations in short steps, and gave the vibrations, by differences of its forces. Its basis is def2-SVP on H to F, and def2-TZVP on heavier atoms without the main groups' f functions, with diffuse functions on N, chalcogens and halogens. Every structure, vibration and energy here is from DFT or beyond. ", "energies": "Final energies are single points by PySCF, in the def2-TZVPD basis with density fitting, in SMD's continuum of water at 25 °C, with SMD18's radii for Br and I and at least 2 Å for each metal. Elements past Kr have def2's scalar-relativistic core potentials, and there is no other relativity, no spin–orbit coupling and no counterpoise correction. The second continuum is C-PCM, with 1.2 times the van der Waals radii (1.32 Å for H, and at least 2.4 Å for metals) and no surface tensions. The values in a vacuum are on the same structures. There most ions with two or more negative charges don't bind their last electrons, which only the basis holds in. CCSD(T) is a composite estimate of its basis limit in a vacuum, with ωB97M-V's solvation energy added: Hartree–Fock in quadruple zeta, MP2's correlation extrapolated from triple and quadruple zeta (both by PySCF), and Psi4's DLPNO-CCSD(T) less its local MP2 in triple zeta, with its normal cut-offs, but for a tight one on pairs and looser ones on triples. The bases are jun-cc-pV(n+d)Z for H, B to F and Al to Cl, cc-pwCVnZ for the d block, and aug-cc-pwCVnZ less its highest diffuse shell for the heavier p block, with core potentials from Cu on. The d block's outer cores and the heavier p block's d shells are correlated, and other cores are frozen. On 14 small reactions of ours, the local approximation was 0.014 eV (0.6% of their mean size) from canonical CCSD(T) on average, and at most 0.04 eV (3%), and bound every complex a little too weakly.", "charges_and_bond_orders": "Charges, Wiberg's bond orders (both in intrinsic atomic orbitals) and frontier levels are ωB97M-V's in SMD. Atoms are numbered by their lines in that point's own structure, and angles are in degrees.", "free_energies": "A free energy adds to each method's energy the zero-point and thermal terms of a rigid rotor and harmonic oscillator, with Grimme's free-rotor entropy for soft modes, at 1 mol/L. Each state is the lowest arrangement that was found for it, with no symmetry number or entropy of conformers, so values are for one bond. Changes of conformer and of hydrogen bonds, the moves of protons away from an intermediate's centre or within the reactants' and products' complexes, and a metal's uptake of water are all taken to be fast.", "barriers_and_rates": "The barrier is the largest rise in free energy along the path, from the separate reactants, their complex, or any intermediate that is reached before that rise's top. B3LYP-D4, with estimated thermal terms, judges which minima off the path are so reached. But where such a minimum seemed deep enough to raise the barrier, and its way in lay within about 30 kJ/mol of that top, ωB97M-V at 25 °C settles it for all methods. Every method's barrier is along the path that is lowest by ωB97M-V, which needn't be its own lowest. Rates are Eyring's, with no tunnelling or recrossing. The continuum is that of pure water at 25 °C at every temperature, which is a rough stand-in for a hot or concentrated bath, and its own entropy is counted in the energy. Bringing molecules together costs a gas's entropy here, so a barrier from the separate reactants probably grows too fast with temperature, by roughly 15 kJ/mol in 100 K, and these rates give no reliable activation energy."}, "known_errors": "These calculations missed their check against measurements, in every method. On 31 measured rates of molecules in water, ωB97M-V's barriers are 13 kJ/mol (17%) off on average, which is over a hundredfold in rate. It orders 49 of 53 clearly different pairs of molecules' rates rightly, but its differences are about as far off as the measured ones are large. Against 19 etch rates of Si, Ge and their compounds, each taken as one site's barrier, it's 27 kJ/mol (30%) off, and orders only 16 of 21 clear pairs rightly, so it doesn't predict selectivities. Its 22 activation energies are 30 kJ/mol (51%) too low on average. No molecule tested an oxidation, fluoride's attack on Si, or any bond of Si or Ge but Si–O, and nothing tested HfO₂, ZrO₂, a low-k film or any III–V compound but AlN. For Si–O bonds, ωB97M-V's barriers are 13 kJ/mol (19%) too high on average for four methylsiloxanes with H₃O⁺ and OH⁻, but 30 (30%) too low against six etch rates of silica. In our own tests, three new searches in place of the one, with an earlier and less thorough way of following them up, moved 102 barriers by 4 kJ/mol (6%) on average, 13 of them by over 10, and by at most 26. Converging and vibrating the structures again in a triple-zeta basis on every atom moved 21 smaller cases' barriers by 1.2 kJ/mol (1.4%) on average, and by at most 4. The forces leave out the grid's response. Adding it, on a finer grid, moved 34 structures' free energies by 0.3 kJ/mol on average (0.4% of a typical barrier), and by at most 3.", "separate_reactants": {"about": "The zero of every level is the cluster alone at 1 mol/L, and the etchant together with its waters at 1 mol/L, each in the continuum.", "cluster": {"centre": "Si3", "centre's_charge": 1.95, "centre's_neighbours": [{"atoms": "Si3–O8", "group": "O(Si), which leaves", "length_ang": 1.622, "bond_order": 0.72, "charge": -1.02, "hydrogen_bonds_accepted": 0}, {"atoms": "Si3–O2", "group": "O(C)", "length_ang": 1.626, "bond_order": 0.74, "charge": -0.76, "hydrogen_bonds_accepted": 0, "angle_from_the_leaving_atom": 110}, {"atoms": "Si3–O4", "group": "O(Si)", "length_ang": 1.621, "bond_order": 0.73, "charge": -1.01, "hydrogen_bonds_accepted": 0, "angle_from_the_leaving_atom": 109}, {"atoms": "Si3–O6", "group": "O(Si)", "length_ang": 1.615, "bond_order": 0.74, "charge": -1.01, "hydrogen_bonds_accepted": 0, "angle_from_the_leaving_atom": 111}], "highest_filled_eV": -10.822, "lowest_empty_eV": 0.774}, "etchant_with_its_waters": {"molecules": "F⁻ + 3 H₂O", "highest_filled_eV": -11.043, "imaginary_modes_counted_as_real_per_cm": ["44i"]}}, "mechanism": "associative: the centre takes a new group, and the bond breaks afterwards", "lowest_path_found": [{"point": "the reactants' complex", "molecules": "Si₄CH₁₂O₄ + F⁻ + 3 H₂O", "free_energy_at_25_C_kJ_per_mol": {"ωB97M-V": 38.5, "PBE0-D3(BJ)": 39.7, "r²SCAN-D4": 34.9, "LC-ωPBE-D3(BJ)": 42.7, "ωB97M-V in C-PCM": 42.1}, "energy_without_thermal_terms_by_ωB97M-V_kJ_per_mol": -33.7, "centre": "Si3", "centre's_charge": 1.93, "centre's_neighbours": [{"atoms": "Si3–O8", "group": "O(Si), which leaves", "length_ang": 1.623, "bond_order": 0.73, "charge": -1.0, "hydrogen_bonds_accepted": 1}, {"atoms": "Si3–O2", "group": "O(C)", "length_ang": 1.627, "bond_order": 0.73, "charge": -0.74, "hydrogen_bonds_accepted": 1, "angle_from_the_leaving_atom": 107}, {"atoms": "Si3–O4", "group": "O(Si)", "length_ang": 1.623, "bond_order": 0.73, "charge": -1.0, "hydrogen_bonds_accepted": 1, "angle_from_the_leaving_atom": 109}, {"atoms": "Si3–O6", "group": "O(Si)", "length_ang": 1.615, "bond_order": 0.75, "charge": -1.01, "hydrogen_bonds_accepted": 0, "angle_from_the_leaving_atom": 111}]}, {"point": "saddle 1", "what": "Between the two ends of its descents, Si3–F10 forms.", "unstable_mode_per_cm": "72i", "that_mode_mostly_changes": ["Si3–F10"], "free_energy_at_25_C_kJ_per_mol": {"ωB97M-V": 36.5, "PBE0-D3(BJ)": 50.7, "r²SCAN-D4": 38.0, "LC-ωPBE-D3(BJ)": 49.0, "ωB97M-V in C-PCM": 38.3}, "energy_without_thermal_terms_by_ωB97M-V_kJ_per_mol": -44.5, "note": "By ωB97M-V, with the thermal terms, it lies under a neighbouring minimum, and so is no barrier from that side.", "centre": "Si3", "centre's_charge": 1.9, "centre's_neighbours": [{"atoms": "Si3–O8", "group": "O(Si), which leaves", "length_ang": 1.644, "bond_order": 0.7, "charge": -1.0, "hydrogen_bonds_accepted": 1}, {"atoms": "Si3–O2", "group": "O(C)", "length_ang": 1.67, "bond_order": 0.65, "charge": -0.74, "hydrogen_bonds_accepted": 1, "angle_from_the_leaving_atom": 102}, {"atoms": "Si3–O4", "group": "O(Si)", "length_ang": 1.629, "bond_order": 0.73, "charge": -1.0, "hydrogen_bonds_accepted": 0, "angle_from_the_leaving_atom": 117}, {"atoms": "Si3–O6", "group": "O(Si)", "length_ang": 1.632, "bond_order": 0.73, "charge": -1.01, "hydrogen_bonds_accepted": 0, "angle_from_the_leaving_atom": 115}, {"atoms": "Si3–F10", "group": "F", "length_ang": 2.293, "bond_order": 0.15, "charge": -0.65, "hydrogen_bonds_accepted": 1, "angle_from_the_leaving_atom": 79}]}, {"point": "intermediate 1", "what": "an adduct", "molecules": "Si₄CH₁₂O₄F⁻ + 3 H₂O", "free_energy_at_25_C_kJ_per_mol": {"ωB97M-V": 21.0, "PBE0-D3(BJ)": 32.6, "r²SCAN-D4": 18.4, "LC-ωPBE-D3(BJ)": 32.4, "ωB97M-V in C-PCM": 21.8}, "energy_without_thermal_terms_by_ωB97M-V_kJ_per_mol": -59.8, "centre": "Si3", "centre's_charge": 1.87, "centre's_neighbours": [{"atoms": "Si3–O8", "group": "O(Si), which leaves", "length_ang": 1.679, "bond_order": 0.65, "charge": -1.0, "hydrogen_bonds_accepted": 1}, {"atoms": "Si3–O2", "group": "O(C)", "length_ang": 1.752, "bond_order": 0.54, "charge": -0.7, "hydrogen_bonds_accepted": 2, "angle_from_the_leaving_atom": 93}, {"atoms": "Si3–O4", "group": "O(Si)", "length_ang": 1.664, "bond_order": 0.68, "charge": -1.01, "hydrogen_bonds_accepted": 0, "angle_from_the_leaving_atom": 120}, {"atoms": "Si3–O6", "group": "O(Si)", "length_ang": 1.668, "bond_order": 0.68, "charge": -1.01, "hydrogen_bonds_accepted": 0, "angle_from_the_leaving_atom": 119}, {"atoms": "Si3–F10", "group": "F", "length_ang": 1.78, "bond_order": 0.44, "charge": -0.62, "hydrogen_bonds_accepted": 0, "angle_from_the_leaving_atom": 88}]}, {"point": "saddle 2", "what": "Between the two ends of its descents, Si3–O8 breaks.", "unstable_mode_per_cm": "138i", "that_mode_mostly_changes": ["Si3–O8"], "free_energy_at_25_C_kJ_per_mol": {"ωB97M-V": 78.6, "PBE0-D3(BJ)": 88.2, "r²SCAN-D4": 74.1, "LC-ωPBE-D3(BJ)": 91.6, "ωB97M-V in C-PCM": 81.2}, "energy_without_thermal_terms_by_ωB97M-V_kJ_per_mol": -2.6, "centre": "Si3", "centre's_charge": 1.95, "centre's_neighbours": [{"atoms": "Si3–O8", "group": "O(Si), which leaves", "length_ang": 2.461, "bond_order": 0.16, "charge": -1.03, "hydrogen_bonds_accepted": 2}, {"atoms": "Si3–O2", "group": "O(C)", "length_ang": 1.637, "bond_order": 0.7, "charge": -0.73, "hydrogen_bonds_accepted": 1, "angle_from_the_leaving_atom": 81}, {"atoms": "Si3–O4", "group": "O(Si)", "length_ang": 1.619, "bond_order": 0.72, "charge": -1.0, "hydrogen_bonds_accepted": 0, "angle_from_the_leaving_atom": 80}, {"atoms": "Si3–O6", "group": "O(Si)", "length_ang": 1.615, "bond_order": 0.76, "charge": -1.0, "hydrogen_bonds_accepted": 0, "angle_from_the_leaving_atom": 80}, {"atoms": "Si3–F10", "group": "F", "length_ang": 1.647, "bond_order": 0.57, "charge": -0.61, "hydrogen_bonds_accepted": 0, "angle_from_the_leaving_atom": 179}]}, {"point": "the products' complex", "molecules": "Si₃CH₁₀O₄F⁻ + SiH₄O + 2 H₂O", "free_energy_at_25_C_kJ_per_mol": {"ωB97M-V": 27.0, "PBE0-D3(BJ)": 36.3, "r²SCAN-D4": 22.9, "LC-ωPBE-D3(BJ)": 37.1, "ωB97M-V in C-PCM": 25.8}, "energy_without_thermal_terms_by_ωB97M-V_kJ_per_mol": -57.9, "centre": "Si3", "centre's_charge": 1.88, "centre's_neighbours": [{"atoms": "Si3–O8", "group": "OH(Si), which leaves", "length_ang": 3.602, "bond_order": 0, "charge": -0.94, "hydrogen_bonds_accepted": 0}, {"atoms": "Si3–O2", "group": "O(C)", "length_ang": 1.765, "bond_order": 0.52, "charge": -0.7, "hydrogen_bonds_accepted": 2}, {"atoms": "Si3–O4", "group": "O(Si)", "length_ang": 1.669, "bond_order": 0.67, "charge": -1.01, "hydrogen_bonds_accepted": 0}, {"atoms": "Si3–O6", "group": "O(Si)", "length_ang": 1.664, "bond_order": 0.67, "charge": -1.02, "hydrogen_bonds_accepted": 0}, {"atoms": "Si3–F10", "group": "F", "length_ang": 1.762, "bond_order": 0.46, "charge": -0.64, "hydrogen_bonds_accepted": 0}, {"atoms": "Si3–O12", "group": "OH", "length_ang": 1.681, "bond_order": 0.69, "charge": -0.88, "hydrogen_bonds_accepted": 1}]}], "barrier": {"at_25_C_kJ_per_mol": {"ωB97M-V": 78.6, "PBE0-D3(BJ)": 88.2, "r²SCAN-D4": 74.1, "LC-ωPBE-D3(BJ)": 91.6, "ωB97M-V in C-PCM": 81.2}, "range_over_the_methods_kJ_per_mol": 17.5, "that_range_as_percent_of_ωB97M-V's_barrier": 22, "by_ωB97M-V_it_runs": "from the separate reactants to saddle 2", "its_parts_by_ωB97M-V_kJ_per_mol": {"energy_in_a_vacuum": -63.8, "the_continuum": 61.3, "zero_point_energy": 13.7, "thermal_enthalpy": -6.0, "minus_T_times_entropy": 73.4}, "the_same_rise_by_the_structures'_B3LYP-D4_kJ_per_mol": 96.6}, "rates": [{"celsius": 25, "barrier_by_ωB97M-V_kJ_per_mol": 78.6, "log10_of_the_rate_per_second_with_1_mol_per_L_of_etchant": {"ωB97M-V": -1.0, "PBE0-D3(BJ)": -2.7, "r²SCAN-D4": -0.2, "LC-ωPBE-D3(BJ)": -3.3, "ωB97M-V in C-PCM": -1.4}, "log10_of_the_dilute_rate_constant_from_the_separate_reactants_by_ωB97M-V_L_per_mol_s": -1.0}, {"celsius": 80, "barrier_by_ωB97M-V_kJ_per_mol": 90.8, "log10_of_the_rate_per_second_with_1_mol_per_L_of_etchant": {"ωB97M-V": -0.6, "PBE0-D3(BJ)": -2.0, "r²SCAN-D4": 0.1, "LC-ωPBE-D3(BJ)": -2.5, "ωB97M-V in C-PCM": -1.0}}], "net_reaction": {"about": "That bond's reaction with the neutral reagent, between separate molecules in the continuum with no explicit water, each at 1 mol/L but for water, which is pure. Against eight measured equilibria, ωB97M-V's net reactions are 28 kJ/mol (109%) too favourable for the four in which HF replaces a borate's OH, and 6 (47%) off on average for the rest. Against the NBS tables (Wagman et al., J. Phys. Chem. Ref. Data 11, Suppl. 2, 1982), ωB97M-V in SMD hydrates a lone HF 14 kJ/mol (43%) too weakly, and a water 4 kJ/mol (16%) too strongly, which by itself makes the side with HF too high.", "smiles": "CO[Si](O[SiH3])(O[SiH3])O[SiH3] + F >> CO[Si](F)(O[SiH3])O[SiH3] + O[SiH3]", "free_energy_at_25_C_kJ_per_mol": {"ωB97M-V": -27.8, "PBE0-D3(BJ)": -25.6, "r²SCAN-D4": -30.8, "LC-ωPBE-D3(BJ)": -23.4, "CCSD(T)": -27.2, "ωB97M-V in C-PCM": -25.3}, "energy_without_thermal_terms_by_ωB97M-V_kJ_per_mol": -19.4}, "starts_in_the_search": 8995, "series": ["Si(OSiH₃)₂R–OSiH₃, in which what changes is the group R on the centre", "Si(OSiH₃)₂(OCH₃)–OSiH₃ with each etchant"], "structures_ang": {"the separate cluster": ["C -2.039 -2.086 0.802", "O -0.681 -1.730 1.078", "Si 0.052 -0.384 0.533", "O -0.787 0.929 0.980", "Si -1.708 2.225 0.551", "O 1.518 -0.348 1.210", "Si 3.153 -0.297 0.998", "O 0.167 -0.427 -1.084", "Si 0.552 0.275 -2.524", "H -2.269 -3.006 1.355", "H -2.183 -2.268 -0.276", "H -2.727 -1.289 1.127", "H -3.085 2.027 1.058", "H -1.120 3.444 1.151", "H -1.728 2.349 -0.927", "H 3.459 -0.182 -0.449", "H 3.746 -1.539 1.543", "H 3.686 0.878 1.723", "H 1.116 1.626 -2.289", "H 1.551 -0.574 -3.213", "H -0.674 0.378 -3.347"], "the reactants' complex": ["C -0.103 2.786 0.447", "O -0.433 1.415 0.704", "Si 0.546 0.137 0.473", "O 0.803 -0.080 -1.115", "Si 1.545 -1.043 -2.245", "O 1.946 0.360 1.246", "Si 3.592 0.442 1.278", "O -0.232 -1.158 1.066", "Si -0.778 -1.798 2.499", "F -3.253 -0.432 -1.629", "O -1.521 1.238 -2.622", "O -3.198 0.681 0.744", "O -1.676 -2.461 -1.227", "H 0.092 2.942 -0.625", "H -0.959 3.401 0.753", "H 0.785 3.083 1.028", "H 2.809 -0.394 -2.659", "H 1.829 -2.370 -1.651", "H 0.638 -1.172 -3.405", "H 4.080 -0.385 2.405", "H 3.999 1.853 1.471", "H 4.136 -0.072 -0.002", "H -1.176 -0.702 3.411", "H 0.309 -2.596 3.111", "H -1.933 -2.663 2.184", "H -0.704 1.004 -2.155", "H -2.196 0.599 -2.259", "H -3.251 0.249 -0.150", "H -2.276 0.997 0.794", "H -2.289 -1.691 -1.390", "H -1.129 -2.169 -0.481"], "saddle 1": ["C 0.043 0.948 -3.062", "O -0.320 -0.120 -2.191", "Si -0.388 0.054 -0.532", "O -0.891 -1.449 -0.158", "Si -1.191 -2.282 1.240", "O -1.448 1.284 -0.364", "Si -2.184 2.066 0.894", "O 1.176 0.416 -0.175", "Si 1.960 0.839 1.230", "F -0.479 0.213 1.754", "O 0.825 -2.406 -3.130", "O 3.000 -1.021 -1.928", "O -0.654 0.543 4.318", "H -0.673 1.781 -2.979", "H 0.031 0.570 -4.095", "H 1.054 1.321 -2.833", "H -1.575 -3.642 0.771", "H 0.009 -2.436 2.091", "H -2.337 -1.743 2.002", "H -1.240 2.831 1.736", "H -3.034 1.171 1.708", "H -3.082 3.050 0.232", "H 3.336 1.155 0.755", "H 2.088 -0.275 2.192", "H 1.428 2.067 1.854", "H 0.541 -3.155 -2.585", "H 0.309 -1.635 -2.787", "H 2.356 -1.599 -2.390", "H 2.431 -0.463 -1.365", "H -0.505 1.488 4.466", "H -0.585 0.430 3.332"], "intermediate 1": ["C 0.263 1.154 -2.179", "O -0.118 0.082 -1.332", "Si -0.195 0.248 0.411", "O -0.615 -1.359 0.509", "Si -0.989 -2.370 1.749", "O -1.351 1.446 0.314", "Si -2.176 2.328 1.428", "O 1.419 0.697 0.523", "Si 2.301 1.264 1.803", "F -0.295 0.348 2.185", "O 0.889 -2.207 -2.313", "O 3.123 -0.909 -1.141", "O -2.534 -0.794 -2.281", "H -0.412 2.018 -2.058", "H 0.212 0.813 -3.224", "H 1.294 1.484 -1.967", "H -1.287 -3.691 1.143", "H 0.144 -2.533 2.693", "H -2.187 -1.913 2.495", "H -1.271 3.138 2.280", "H -3.028 1.474 2.292", "H -3.057 3.253 0.671", "H 3.626 1.635 1.247", "H 2.504 0.228 2.843", "H 1.684 2.469 2.404", "H 0.598 -2.943 -1.754", "H 0.449 -1.405 -1.924", "H 2.475 -1.476 -1.609", "H 2.551 -0.312 -0.617", "H -1.661 -0.505 -1.918", "H -2.357 -1.662 -2.672"], "saddle 2": ["C -0.311 -0.512 -2.899", "O 0.190 -0.038 -1.641", "Si -0.507 1.156 -0.765", "O -1.926 0.843 -0.050", "Si -3.487 0.334 -0.102", "O 0.500 2.181 -0.026", "Si 1.775 2.304 1.016", "O 0.267 -0.277 1.080", "Si -0.622 -0.201 2.429", "F -1.033 2.136 -1.980", "O -0.373 -2.645 -0.080", "O 2.821 -0.960 -1.423", "O 2.593 -1.481 1.315", "H 0.226 -1.440 -3.141", "H -0.135 0.229 -3.693", "H -1.388 -0.730 -2.839", "H -4.185 0.961 -1.252", "H -4.142 0.739 1.162", "H -3.532 -1.140 -0.245", "H 2.268 3.696 0.865", "H 2.863 1.373 0.653", "H 1.368 2.109 2.424", "H -1.082 1.174 2.783", "H -1.856 -1.044 2.361", "H 0.148 -0.696 3.613", "H 0.004 -2.658 -0.971", "H -0.131 -1.748 0.278", "H 1.919 -0.586 -1.504", "H 2.877 -1.186 -0.467", "H 3.176 -0.908 1.834", "H 1.714 -0.987 1.267"], "the products' complex": ["C -1.520 0.143 2.033", "O -1.067 0.029 0.692", "Si 0.366 0.878 0.103", "O 1.362 0.018 1.130", "Si 2.981 0.002 1.406", "O 0.058 0.249 -1.407", "Si 0.862 0.235 -2.837", "O -0.743 -2.548 0.182", "Si 0.784 -3.156 0.079", "F 1.767 1.733 -0.537", "O -2.867 2.872 -0.378", "O -0.276 2.353 0.591", "O -3.226 0.110 -0.921", "H -2.278 -0.633 2.215", "H -0.692 -0.001 2.747", "H -1.976 1.129 2.215", "H 3.225 -0.977 2.493", "H 3.740 -0.429 0.206", "H 3.480 1.327 1.850", "H 2.248 -0.274 -2.696", "H 0.902 1.585 -3.455", "H 0.116 -0.674 -3.743", "H 1.607 -2.448 -0.934", "H 0.636 -4.575 -0.326", "H 1.501 -3.107 1.380", "H -1.965 2.750 -0.011", "H -3.121 1.963 -0.643", "H 0.305 3.103 0.403", "H -2.399 0.023 -0.377", "H -2.952 -0.110 -1.823", "H -0.856 -1.570 0.362"]}, "run_times": ["search by a learned potential (OrbMol-v2) plus a model of solvation (31 atoms): 1,103 s on 32 vCPUs (Intel Xeon).", "convergence of saddles, with the descents to their ends, by B3LYP-D4 in C-PCM water, in PySCF, 2 runs (31 atoms): 768 to 888 s each on 16 vCPUs (AMD EPYC).", "relaxation of the lowest candidates by B3LYP-D4 in C-PCM water, in PySCF, 3 runs (31 atoms): 472 to 573 s each on 16 vCPUs (AMD EPYC).", "vibrations by B3LYP-D4 in C-PCM water, in PySCF, 5 runs (31 atoms): 667 to 1,287 s each on 32 vCPUs (AMD EPYC, Intel Xeon).", "search by a learned potential (OrbMol-v2) plus a model of solvation, 3 runs (10 to 21 atoms): 170 to 274 s each on 16 vCPUs (AMD EPYC, Intel Xeon).", "relaxation of the lowest candidates by B3LYP-D4 in C-PCM water, in PySCF, 2 runs (17 to 21 atoms): 207 to 227 s each on 8 vCPUs (AMD EPYC).", "vibrations by B3LYP-D4 in C-PCM water, in PySCF, 2 runs (17 to 21 atoms): 149 to 472 s each on 16 vCPUs (AMD EPYC).", "relaxation of the lowest candidates by B3LYP-D4 in C-PCM water, in PySCF, 3 runs (2 to 10 atoms): 12 to 149 s each on 4 vCPUs (AMD EPYC, Intel Xeon).", "vibrations by B3LYP-D4 in C-PCM water, in PySCF, 3 runs (2 to 10 atoms): 7 to 75 s each on 4 vCPUs (AMD EPYC, Intel Xeon).", "search by a learned potential (OrbMol-v2) plus a model of solvation, 2 runs (2 to 6 atoms): 11 to 18 s each on 4 vCPUs (AMD EPYC).", "def2-TZVPD single points in PySCF, in four functionals in SMD water, and in ωB97M-V also in C-PCM and a vacuum, 5 runs (31 atoms): 635 to 1,239 s each on 8 vCPUs (AMD EPYC, Intel Xeon).", "def2-TZVPD single points in PySCF, in four functionals in SMD water, and in ωB97M-V also in C-PCM and a vacuum, 5 runs (2 to 21 atoms): 11 to 458 s each on 4 vCPUs (AMD EPYC, Intel Xeon)."]}